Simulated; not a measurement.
{"formula": "C9H12N4O4S", "space_group": "P-1", "property": "refractive index and optical absorption", "method": {"name": "r²SCAN+rVV10 by independent particles, moved to HSE06's gap, without excitons, local fields, phonons or spin–orbit coupling", "program": "dft", "known_error": "In our tests on three crystals of molecules or rare-gas atoms the refractive index was 6 to 9% too high, partly because their relaxed cells are denser than the measured ones."}, "notes": ["Local fields, which are strong in a molecule or a molecular ion, would lower the index most along its bonds, and can halve the birefringence, though they hardly changed a carbonate's.", "The onsets rest on HSE06's gap, which is too narrow in such crystals, and leave out excitons, which lower a real edge and so take back much of that error, or reverse it. In our two tests, that gap lay 0.3 and 0.4 eV above the measured edge of absorption.", "Coordinates of k are in the reciprocal axes of the conventional cell.", "The remaining notes are on the crystal's structure and ground state.", "In a crystal of molecules, the gap in r²SCAN+rVV10 was typically 35 to 45% narrower than by G₀W₀ in our tests."], "structure": {"cell": {"a": 7.773, "b": 8.744, "c": 9.43, "alpha": 65.66, "beta": 83.31, "gamma": 81.8}, "sites": [["C", "2i", 0.1363, 0.3612, 0.4248], ["C", "2i", 0.1785, 0.275, 0.9504], ["C", "2i", 0.2324, 0.8719, 0.1038], ["C", "2i", 0.2879, 0.5121, 0.7187], ["C", "2i", 0.2897, 0.9554, 0.474], ["C", "2i", 0.2891, 0.5451, 0.2047], ["C", "2i", 0.2949, 0.9926, 0.9625], ["C", "2i", 0.3052, 0.7197, 0.0984], ["C", "2i", 0.353, 0.7723, 0.5168], ["H", "2i", 0.0142, 0.3721, 0.4907], ["H", "2i", 0.1151, 0.5289, 0.8935], ["H", "2i", 0.128, 0.2853, 0.3594], ["H", "2i", 0.1464, 0.8918, 0.1937], ["H", "2i", 0.1504, 0.9786, 0.4563], ["H", "2i", 0.242, 0.3082, 0.503], ["H", "2i", 0.3136, 0.9928, 0.5665], ["H", "2i", 0.327, 0.7258, 0.4313], ["H", "2i", 0.3476, 0.2234, 0.795], ["H", "2i", 0.358, 0.0324, 0.3653], ["H", "2i", 0.4724, 0.6742, 0.9199], ["H", "2i", 0.4917, 0.745, 0.5355], ["O", "2i", 0.1649, 0.5316, 0.3181], ["O", "2i", 0.2601, 0.679, 0.6641], ["O", "2i", 0.3816, 0.4321, 0.6541], ["O", "2i", 0.3775, 0.4245, 0.1905], ["N", "2i", 0.1935, 0.4437, 0.859], ["N", "2i", 0.2745, 0.1674, 0.8971], ["N", "2i", 0.3972, 0.9211, 0.8766], ["N", "2i", 0.402, 0.7561, 0.962], ["S", "2i", 0.0461, 0.2246, 0.1119]], "relaxed_in": "r²SCAN+rVV10", "starting_structure": "a measured one from the Crystallography Open Database"}, "values": {"refractive_index_at_long_wavelengths": 1.74, "electronic_permittivity": 3.04, "refractive_index_at_589_nm": 1.79, "refractive_index_at_589_nm_by_polarisation": {"at 34° from a": 1.5, "at 43° from c": 1.91, "at 21° from b": 1.92}, "birefringence_at_long_wavelengths": 0.369, "birefringence_at_589_nm": 0.42, "abbe_number": 20, "onset_of_direct_absorption_at_1_per_μm_eV": 3.99, "onset_above_band_gap_eV": 0.08, "onset_of_direct_absorption_at_10_per_μm_eV": 4.17, "direct_absorption_at_589_nm_per_μm": 0, "efficiency_of_an_ideal_solar_cell_0.5_μm_thick_by_direct_absorption_percent": 0.0}, "ground_state": {"method": "r²SCAN+rVV10", "program": "dft", "energy_above_hull_meV_per_atom": 214, "magnetic_order": "none"}, "notes_on_the_results": {"notes": ["Every transition is moved up by 0.83 eV, which makes the least direct gap 3.92 eV, as in HSE06. That is also its band gap, to within 0.02 eV.", "The transition across r²SCAN+rVV10's least direct gap, at a point near k = (0.28, −0.14, 0.29), is weak: its Kane energy 2|p|²/m is 0.01 eV, as a mean over polarisations. The first transition at that point whose mean Kane energy is 1 eV or more lies 1.31 eV higher.", "Some polarisation reaches 1 per μm at 3.94 eV, and at 4.20 eV all of them do, a spread of 0.26 eV. The first polarisation lies at 41° from c and the last at 36° from a, 90° apart.", "Up to 11 eV, the mean ε₂, smoothed by 0.1 eV, has peaks of 3.1 at 4.5 eV, 4.6 at 5.3 eV, 1.3 at 6.7 eV and 2.1 at 9.4 eV.", "The remaining notes are on the crystal's structure and ground state.", "Its volume ends 7% smaller than in the measured structure from which it began. The calculation leaves out thermal and zero-point expansion."]}, "run_times": {"this_property": ["HSE06 single point with band energies (60 atoms, 12 k-points, bands at 8 k-points): 56 s on 16 vCPUs (Intel Xeon).", "r²SCAN+rVV10 single point with independent-particle optics (60 atoms, 36 k-points, 240 bands, k·p interpolation between the k-points): 78 s on 16 vCPUs (Intel Xeon).", "r²SCAN+rVV10 single point with independent-particle optics (60 atoms, 36 k-points, 1 k-point for the optics, 83 empty bands): 43 s on 16 vCPUs (Intel Xeon).", "Together these used 47 vCPU-minutes."]}}